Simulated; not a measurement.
{"formula": "Zr4C2PS", "space_group": "P-6m2", "property": "relaxed structure and formation energy", "method": {"name": "r²SCAN", "program": "dft", "known_error": "On compounds other than oxides and halides in our tests, it missed measured formation enthalpies by 0.06 eV per atom and volumes by 1.6% on average. Its competing phases and elements may have used any of our builds. Put on one zero, their energies agreed within 0.13 meV per atom in nine of ten, but about one magnetic run in fifty ended in another state."}, "notes": ["A learned potential took the relaxation's first steps, and DFT finished it. No distortion of lower symmetry was looked for, except any that an order of spins or orbitals brings, so the crystal may be unstable against one.", "The hull is built from a list of measured and predicted phases of these elements, in the same method. Most of those were relaxed by a learned potential and then loosely by DFT, which in a few left the potential's cell as it was.", "In our tests the cohesive energies of 22 transition metals missed by 0.4 eV per atom on average, and a compound carries its elements' errors in proportion.", "The states at the Fermi level are averaged over about 0.1 eV.", "A label such as Zr1 counts that element's sites, in the structure's order.", "Our list of phases has no other structure of this formula, so none was compared."], "structure": {"cell": {"a": 3.445, "c": 12.199}, "sites": [["Zr", "2g", 0, 0, 0.351], ["Zr", "2h", "1/3", "2/3", 0.1458], ["C", "2i", "2/3", "1/3", 0.2514], ["P", "1a", 0, 0, 0], ["S", "1d", "1/3", "2/3", 0.5]], "relaxed_in": "r²SCAN", "before_relaxation": {"source": "a calculated one from the Open Quantum Materials Database", "space_group": "P-6m2", "cell": {"a": 3.444, "c": 12.265}, "sites": [["Zr", "2g", 0, 0, 0.3516], ["Zr", "2h", "1/3", "2/3", 0.1465], ["C", "2i", "2/3", "1/3", 0.2515], ["P", "1a", 0, 0, 0], ["S", "1d", "1/3", "2/3", 0.5]]}}, "values": {"formation_energy_eV_per_atom": -1.392, "energy_above_hull_meV_per_atom": 29, "cohesive_energy_eV_per_atom": 6.93, "band_gap_eV": 0.0, "states_at_fermi_level_per_eV_per_atom": 0.38, "unenhanced_sommerfeld_coefficient_mJ_per_K2_per_mol_of_atoms": 0.89, "density_g_per_cm3": 5.99, "volume_Å3_per_atom": 15.67, "magnetic_order": "none", "dimensions_of_bonding": 3, "is_polar": false, "nearest_neighbours_Å": {"Zr–C": 2.33, "Zr–P": 2.67, "Zr–S": 2.69}, "neighbours": {"Zr1": "3 C at 2.33 Å, 3 S at 2.69 Å and 10 Zr (3 at 3.20, 6 at 3.44 and 1 at 3.64 Å) [ZrC₃S₃ octahedron, angles 79 to 95°]", "Zr2": "3 C at 2.37 Å, 3 P at 2.67 Å and 10 Zr (3 at 3.20, 6 at 3.44 and 1 at 3.56 Å) [ZrC₃P₃ octahedron, angles 80 to 93°]", "C": "6 Zr (3 at 2.33 and 3 at 2.37 Å)", "P": "6 Zr at 2.67 Å", "S": "6 Zr at 2.69 Å"}, "lowest_mixture_of_other_formulas": [{"formula": "Zr3C2S", "space_group": "P6_3/mmc", "share_of_atoms": 0.75, "formation_energy_eV_per_atom": -1.376, "structure_is_from": "OQMD"}, {"formula": "ZrP", "space_group": "P6_3/mmc", "share_of_atoms": 0.25, "formation_energy_eV_per_atom": -1.557, "structure_is_from": "the Materials Project"}], "energy_above_that_mixture_meV_per_atom": 29}, "notes_on_the_results": {"notes": ["Through its 3 C and 3 S, Zr1 shares a face with 1 Zr, edges with 9 Zr, and corners with 9 Zr (Zr–C/S–Zr 137 to 178°). Through its 3 C and 3 P, Zr2 shares a face with 1 Zr, edges with 9 Zr, and corners with 9 Zr (Zr–C/P–Zr 136 to 178°).", "The formation energy is relative to ω-Zr (lower in r²SCAN than its usual form), graphite, black P (measured enthalpies usually start from red P or else from white P, which lies higher) and orthorhombic S₈.", "No lower state came from starting with parallel spins."]}, "run_times": {"relaxation_and_ground_state": ["The learned potential PET-MAD, first guess at the structure, which DFT may not use (8 atoms): 10 s on 4 vCPUs (AMD EPYC).", "r²SCAN single point, 5 runs (8 atoms): from 8 s (300 k-points, light settings) to 15 s (784 k-points) on 4 vCPUs (AMD EPYC), summing to 52 s.", "r²SCAN relaxation (8 atoms, 363 k-points, 5 steps): 12 s on 4 vCPUs (AMD EPYC).", "r²SCAN relaxation (8 atoms, 784 k-points, 4 steps): 8 s on 16 vCPUs (AMD EPYC).", "r²SCAN single point with band energies (8 atoms, 576 k-points, bands at 180 k-points): 20 s on 4 vCPUs (AMD EPYC).", "Together these used 8.4 vCPU-minutes."]}}